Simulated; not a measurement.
{"material": "monolayer PdS₂ on W(110)", "family": "contacts to monolayer semiconductors", "design": {"channel": "PdS2", "contact": "W", "face": null}, "system": "monolayer PdS₂ on W(110)", "channel": "PdS₂", "contact": "W", "contact_structure": "bcc", "contact_face": "(110)", "method": "One unstrained sheet on a slab of the contact, relaxed in r²SCAN+rVV10 by our DFT code, with 0.1 eV of Gaussian smearing, from a structure that the learned potential PET-MAD had chosen and relaxed. The free sheet's HSE06 band edges, with spin–orbit shifts from r²SCAN in VASP, are placed by the electrostatic potential at the sheet's innermost atoms. The values are the cells' weighted mean.", "check_against_measurements": {"summary": "Against published spectra of 18 monolayers on clean conductors (such as those of Bruix et al.), hole barriers were 0.20 eV off (root mean square, and 0.64 at worst), and the change from one channel to another 0.13 eV off, while three monolayer transistors' electron barriers (Xing et al. and Liu et al.) were 0.16 to 0.63 eV under the calculated ones. The change from one contact to another is much less sure: in those spectra it was 0.23 eV off, no better than predicting no change (0.20), and in devices, mostly of thicker flakes that were calculated as one sheet, it was 0.34 eV off against 0.42, a gain that rests on one laboratory's series, with only 5 of 14 large calculated changes measured at half their size or more. One more measured contact gave no result, as its relaxation didn't settle. A later comparison, with one spectrum each of MoSSe, WSSe, PtTe₂, phosphorene, arsenene and PbI₂ (such as that of Sakano et al.), was worse: their hole barriers were 0.38 eV off (0.73 for phosphorene), and a change of channel 0.41 eV, against 0.73 for predicting none. Beyond those, only the dichalcogenides of Mo and W, PtSe₂, InSe and GaSe were compared. The other properties, the metallic compounds and most of the other contacts weren't.", "properties": {"electron barrier": {"bar": "missed, with an error of 0.23 eV in a change of contact in spectra, against 0.20 for predicting no change, though it met the bar in devices and, over all the spectra, for a change of channel", "least_change_taken_as_resolved": "0.45 eV"}, "hole barrier": {"bar": "missed, with an error of 0.23 eV in a change of contact in spectra, against 0.20 for predicting no change, though it met the bar in devices and, over all the spectra, for a change of channel", "least_change_taken_as_resolved": "0.45 eV"}}, "failed": {"a barrier's change between two contacts, against spectra": "an error in a change of 0.23 eV, against a bar of 0.40 and 0.20 for predicting no change, though it beat that against devices"}}, "limits": "This is an ideal, clean and static contact to an undoped sheet, unlike a metal that is evaporated straight onto one. The free sheet's edges are moved rigidly, which leaves out the contact's screening of the gap and the mixing of their states. Barriers read from transistors can be far lower. Only pure Fe, Co and Ni have spin, and no charge density wave is looked for, though a contact's free top layer can relax into one. The sheet can shift one thin slab's work function by up to about 0.3 eV.", "caution": "Some of these results are doubtful; see the notes after them.", "definitions": "The electron barrier is the sheet's conduction edge less the Fermi level, and the hole barrier the Fermi level less its valence edge. The spacing is between the two facing planes of atoms. The work of separation parts the two without letting either relax.", "free_sheet": {"structure": "pentagonal", "lattice_A": [5.407, 5.526], "ionisation_energy_eV": 6.224, "electron_affinity_eV": 3.987}, "values": {"electron_barrier_eV": 1.006, "hole_barrier_eV": 1.231, "work_function_of_slab_underside_eV": 4.956, "vacuum_level_change_on_adding_sheet_eV": 0.399, "rigid_work_of_separation_J_per_m2": 4.314, "spacing_between_outer_planes_A": 1.99}, "cells": [{"contact_thickness": "4 planes", "contact_strains": [0.0384, -0.0227], "area_A2": 179.28, "weight": 0.5, "values": {"electron_barrier_eV": 0.999, "hole_barrier_eV": 1.238, "work_function_of_slab_underside_eV": 4.98, "vacuum_level_change_on_adding_sheet_eV": 0.379, "rigid_work_of_separation_J_per_m2": 4.329, "spacing_between_outer_planes_A": 1.991}, "largest_force_eV_per_A": 0.026, "structure_from_learned_potential": {"cell_A": [[5.407, 11.052, 0.0], [-10.814, 11.052, 0.0], [0.0, 0.0, 25.27]], "symbols": ["S", "S", "Pd", "Pd", "S", "S", "S", "S", "Pd", "Pd", "S", "S", "S", "S", "Pd", "Pd", "S", "S", "S", "S", "Pd", "Pd", "S", "S", "S", "S", "Pd", "Pd", "S", "S", "S", "S", "Pd", "Pd", "S", "S", "W", "W", "W", "W", "W", "W", "W", "W", "W", "W", "W", "W", "W", "W", "W", "W", "W", "W", "W", "W", "W", "W", "W", "W", "W", "W", "W", "W", "W", "W", "W", "W", "W", "W", "W", "W", "W", "W", "W", "W", "W", "W", "W", "W", "W", "W", "W", "W", "W", "W", "W", "W", "W", "W", "W", "W", "W", "W", "W", "W", "W", "W", "W", "W", "W", "W", "W", "W", "W", "W", "W", "W", "W", "W", "W", "W", "W", "W", "W", "W", "W", "W", "W", "W", "W", "W", "W", "W", "W", "W", "W", "W", "W", "W", "W", "W", "W", "W", "W", "W"], "positions_A": [[-7.58, 12.862, 18.019], [-6.558, 16.249, 17.307], [-6.173, 13.998, 16.501], [-3.373, 16.909, 16.55], [-5.527, 17.574, 15.994], [-4.107, 14.771, 15.83], [-8.388, 19.128, 17.111], [-6.7, 21.808, 17.473], [-6.266, 19.758, 16.496], [-3.485, 22.427, 16.763], [-5.188, 23.433, 15.373], [-4.077, 20.333, 15.971], [-7.802, 24.574, 17.731], [-7.88, 26.637, 17.26], [-6.558, 25.309, 15.908], [-3.143, 28.022, 16.33], [-5.209, 28.331, 15.294], [-3.438, 25.841, 15.355], [-3.416, 7.872, 17.706], [-2.2, 9.5, 17.645], [-1.093, 8.894, 15.65], [2.19, 11.584, 16.502], [0.173, 12.205, 15.508], [1.253, 9.438, 15.911], [-2.788, 13.204, 16.69], [-1.48, 16.067, 17.536], [-0.853, 14.278, 16.235], [2.544, 17.724, 15.715], [-0.822, 18.132, 15.28], [0.808, 15.468, 15.081], [-2.986, 19.094, 17.365], [-1.752, 21.901, 18.27], [-1.008, 20.072, 16.598], [2.663, 22.164, 15.783], [-0.663, 23.0, 15.306], [0.911, 20.567, 15.311], [-0.027, -0.082, 13.497], [3.701, 8.838, 13.543], [1.96, 6.677, 13.539], [0.236, 4.443, 13.641], [-1.492, 2.153, 13.515], [2.185, 11.053, 13.612], [0.57, 8.884, 13.583], [-1.288, 6.731, 13.525], [-2.744, 4.458, 13.617], [0.688, 13.354, 13.513], [-1.02, 11.04, 13.62], [-2.911, 8.821, 13.653], [-4.565, 6.492, 13.588], [-1.004, 15.423, 13.497], [-2.61, 13.206, 13.633], [-4.396, 11.128, 13.571], [-6.085, 8.818, 13.558], [-2.413, 17.665, 13.569], [-4.102, 15.472, 13.57], [-5.877, 13.385, 13.467], [-7.572, 11.028, 13.592], [-3.888, 19.875, 13.589], [-5.648, 17.662, 13.596], [-7.396, 15.508, 13.578], [-9.116, 13.189, 13.55], [-9.192, 11.052, 11.37], [-5.515, 19.894, 11.37], [-7.245, 17.684, 11.37], [1.838, 4.421, 11.37], [0.108, 2.21, 11.37], [3.785, 11.052, 11.37], [2.055, 8.842, 11.37], [0.324, 6.631, 11.37], [-1.406, 4.421, 11.37], [2.271, 13.263, 11.37], [0.541, 11.052, 11.37], [-1.19, 8.842, 11.37], [-2.92, 6.631, 11.37], [0.757, 15.473, 11.37], [-0.973, 13.263, 11.37], [-2.704, 11.052, 11.37], [-4.434, 8.842, 11.37], [-6.164, 6.631, 11.37], [-2.487, 15.473, 11.37], [-4.218, 13.263, 11.37], [-5.948, 11.052, 11.37], [-7.678, 8.842, 11.37], [-4.001, 17.684, 11.37], [-5.731, 15.473, 11.37], [-7.462, 13.263, 11.37], [-7.57, 11.052, 9.14], [-3.893, 19.894, 9.14], [-5.623, 17.684, 9.14], [-7.354, 15.473, 9.14], [-9.084, 13.263, 9.14], [0.0, 0.0, 9.14], [3.677, 8.842, 9.14], [1.946, 6.631, 9.14], [0.216, 4.421, 9.14], [-1.514, 2.21, 9.14], [2.163, 11.052, 9.14], [0.433, 8.842, 9.14], [-1.298, 6.631, 9.14], [-3.028, 4.421, 9.14], [0.649, 13.263, 9.14], [-1.081, 11.052, 9.14], [-2.812, 8.842, 9.14], [-4.542, 6.631, 9.14], [-0.865, 15.473, 9.14], [-2.595, 13.263, 9.14], [-4.326, 11.052, 9.14], [-6.056, 8.842, 9.14], [-2.379, 17.684, 9.14], [-4.109, 15.473, 9.14], [-5.84, 13.263, 9.14], [-5.948, 11.052, 7.0], [-7.678, 8.842, 7.0], [-4.001, 17.684, 7.0], [-5.731, 15.473, 7.0], [-7.462, 13.263, 7.0], [-9.192, 11.052, 7.0], [-5.515, 19.894, 7.0], [-7.245, 17.684, 7.0], [1.838, 4.421, 7.0], [0.108, 2.21, 7.0], [3.785, 11.052, 7.0], [2.055, 8.842, 7.0], [0.324, 6.631, 7.0], [-1.406, 4.421, 7.0], [2.271, 13.263, 7.0], [0.541, 11.052, 7.0], [-1.19, 8.842, 7.0], [-2.92, 6.631, 7.0], [0.757, 15.473, 7.0], [-0.973, 13.263, 7.0], [-2.704, 11.052, 7.0], [-4.434, 8.842, 7.0], [-6.164, 6.631, 7.0], [-2.487, 15.473, 7.0], [-4.218, 13.263, 7.0]]}, "structure_after_dft": {"cell_A": [[5.407, 11.052, 0.0], [-10.814, 11.052, 0.0], [0.0, 0.0, 25.27]], "symbols": ["S", "S", "Pd", "Pd", "S", "S", "S", "S", "Pd", "Pd", "S", "S", "S", "S", "Pd", "Pd", "S", "S", "S", "S", "Pd", "Pd", "S", "S", "S", "S", "Pd", "Pd", "S", "S", "S", "S", "Pd", "Pd", "S", "S", "W", "W", "W", "W", "W", "W", "W", "W", "W", "W", "W", "W", "W", "W", "W", "W", "W", "W", "W", "W", "W", "W", "W", "W", "W", "W", "W", "W", "W", "W", "W", "W", "W", "W", "W", "W", "W", "W", "W", "W", "W", "W", "W", "W", "W", "W", "W", "W", "W", "W", "W", "W", "W", "W", "W", "W", "W", "W", "W", "W", "W", "W", "W", "W", "W", "W", "W", "W", "W", "W", "W", "W", "W", "W", "W", "W", "W", "W", "W", "W", "W", "W", "W", "W", "W", "W", "W", "W", "W", "W", "W", "W", "W", "W", "W", "W", "W", "W", "W", "W"], "positions_A": [[-7.468, 12.702, 18.102], [-6.645, 16.273, 17.314], [-6.299, 14.073, 16.265], [-3.349, 16.809, 16.628], [-5.485, 17.373, 15.993], [-4.072, 14.698, 15.878], [-8.414, 18.907, 16.849], [-6.658, 21.413, 17.551], [-6.254, 19.561, 16.257], [-3.596, 22.351, 16.898], [-5.171, 23.478, 15.4], [-4.087, 20.274, 15.956], [-7.551, 24.059, 17.811], [-8.252, 25.935, 17.685], [-6.669, 25.281, 16.003], [-3.381, 27.876, 16.098], [-5.696, 27.722, 15.626], [-3.074, 25.632, 15.458], [-3.331, 7.801, 17.762], [-2.058, 9.383, 17.675], [-1.057, 8.712, 15.689], [2.268, 11.266, 16.556], [0.376, 12.113, 15.479], [1.243, 9.306, 15.765], [-2.525, 13.179, 16.182], [-1.374, 16.032, 17.538], [-0.622, 14.439, 16.026], [2.536, 17.745, 15.724], [-0.918, 18.196, 15.289], [1.05, 15.89, 15.343], [-2.982, 18.988, 17.426], [-1.859, 21.731, 18.267], [-1.014, 20.042, 16.695], [2.751, 22.005, 15.753], [-0.717, 22.929, 15.265], [0.926, 20.532, 15.291], [-0.042, -0.06, 13.529], [3.68, 8.84, 13.512], [1.964, 6.625, 13.517], [0.14, 4.412, 13.602], [-1.52, 2.178, 13.527], [2.186, 11.052, 13.636], [0.536, 8.806, 13.551], [-1.198, 6.702, 13.591], [-2.909, 4.414, 13.58], [0.661, 13.319, 13.513], [-1.01, 11.015, 13.63], [-2.828, 8.821, 13.64], [-4.582, 6.561, 13.585], [-0.901, 15.444, 13.526], [-2.56, 13.194, 13.677], [-4.405, 11.12, 13.566], [-6.108, 8.823, 13.565], [-2.413, 17.654, 13.548], [-4.034, 15.477, 13.589], [-5.867, 13.35, 13.455], [-7.61, 11.031, 13.567], [-3.887, 19.918, 13.578], [-5.657, 17.653, 13.615], [-7.37, 15.487, 13.587], [-9.155, 13.231, 13.585], [-9.192, 11.052, 11.372], [-5.515, 19.894, 11.372], [-7.245, 17.684, 11.372], [1.838, 4.421, 11.372], [0.108, 2.21, 11.372], [3.785, 11.052, 11.372], [2.055, 8.842, 11.372], [0.324, 6.631, 11.372], [-1.406, 4.421, 11.372], [2.271, 13.263, 11.372], [0.541, 11.052, 11.372], [-1.19, 8.842, 11.372], [-2.92, 6.631, 11.372], [0.757, 15.473, 11.372], [-0.973, 13.263, 11.372], [-2.704, 11.052, 11.372], [-4.434, 8.842, 11.372], [-6.164, 6.631, 11.372], [-2.487, 15.473, 11.372], [-4.218, 13.263, 11.372], [-5.948, 11.052, 11.372], [-7.678, 8.842, 11.372], [-4.001, 17.684, 11.372], [-5.731, 15.473, 11.372], [-7.462, 13.263, 11.372], [-7.57, 11.052, 9.141], [-3.893, 19.894, 9.141], [-5.623, 17.684, 9.141], [-7.354, 15.473, 9.141], [-9.084, 13.263, 9.141], [0.0, 0.0, 9.141], [3.677, 8.842, 9.141], [1.946, 6.631, 9.141], [0.216, 4.421, 9.141], [-1.514, 2.21, 9.141], [2.163, 11.052, 9.141], [0.433, 8.842, 9.141], [-1.298, 6.631, 9.141], [-3.028, 4.421, 9.141], [0.649, 13.263, 9.141], [-1.081, 11.052, 9.141], [-2.812, 8.842, 9.141], [-4.542, 6.631, 9.141], [-0.865, 15.473, 9.141], [-2.595, 13.263, 9.141], [-4.326, 11.052, 9.141], [-6.056, 8.842, 9.141], [-2.379, 17.684, 9.141], [-4.109, 15.473, 9.141], [-5.84, 13.263, 9.141], [-5.948, 11.052, 6.99], [-7.678, 8.842, 6.99], [-4.001, 17.684, 6.99], [-5.731, 15.473, 6.99], [-7.462, 13.263, 6.99], [-9.192, 11.052, 6.99], [-5.515, 19.894, 6.99], [-7.245, 17.684, 6.99], [1.838, 4.421, 6.99], [0.108, 2.21, 6.99], [3.785, 11.052, 6.99], [2.055, 8.842, 6.99], [0.324, 6.631, 6.99], [-1.406, 4.421, 6.99], [2.271, 13.263, 6.99], [0.541, 11.052, 6.99], [-1.19, 8.842, 6.99], [-2.92, 6.631, 6.99], [0.757, 15.473, 6.99], [-0.973, 13.263, 6.99], [-2.704, 11.052, 6.99], [-4.434, 8.842, 6.99], [-6.164, 6.631, 6.99], [-2.487, 15.473, 6.99], [-4.218, 13.263, 6.99]]}}, {"contact_thickness": "5 planes", "contact_strains": [0.0384, -0.0227], "area_A2": 179.28, "weight": 0.5, "values": {"electron_barrier_eV": 1.013, "hole_barrier_eV": 1.224, "work_function_of_slab_underside_eV": 4.933, "vacuum_level_change_on_adding_sheet_eV": 0.419, "rigid_work_of_separation_J_per_m2": 4.3, "spacing_between_outer_planes_A": 1.99}, "largest_force_eV_per_A": 0.095, "structure_from_learned_potential": {"cell_A": [[5.407, 11.052, 0.0], [-10.814, 11.052, 0.0], [0.0, 0.0, 27.421]], "symbols": ["S", "S", "Pd", "Pd", "S", "S", "S", "S", "Pd", "Pd", "S", "S", "S", "S", "Pd", "Pd", "S", "S", "S", "S", "Pd", "Pd", "S", "S", "S", "S", "Pd", "Pd", "S", "S", "S", "S", "Pd", "Pd", "S", "S", "W", "W", "W", "W", "W", "W", "W", "W", "W", "W", "W", "W", "W", "W", "W", "W", "W", "W", "W", "W", "W", "W", "W", "W", "W", "W", "W", "W", "W", "W", "W", "W", "W", "W", "W", "W", "W", "W", "W", "W", "W", "W", "W", "W", "W", "W", "W", "W", "W", "W", "W", "W", "W", "W", "W", "W", "W", "W", "W", "W", "W", "W", "W", "W", "W", "W", "W", "W", "W", "W", "W", "W", "W", "W", "W", "W", "W", "W", "W", "W", "W", "W", "W", "W", "W", "W", "W", "W", "W", "W", "W", "W", "W", "W", "W", "W", "W", "W", "W", "W", "W", "W", "W", "W", "W", "W", "W", "W", "W", "W", "W", "W", "W", "W", "W", "W", "W", "W", "W", "W", "W", "W", "W", "W", "W"], "positions_A": [[-7.614, 12.853, 20.172], [-6.607, 16.241, 19.549], [-6.179, 14.005, 18.731], [-3.392, 16.936, 18.765], [-5.551, 17.533, 18.232], [-4.154, 14.836, 18.036], [-8.404, 19.132, 19.275], [-6.679, 21.721, 19.675], [-6.274, 19.719, 18.672], [-3.494, 22.433, 18.88], [-5.29, 23.526, 17.586], [-4.099, 20.334, 18.15], [-7.655, 24.349, 20.033], [-8.211, 26.299, 19.913], [-6.774, 25.401, 18.178], [-3.17, 28.044, 18.508], [-5.314, 28.223, 17.596], [-3.402, 25.84, 17.568], [-3.377, 7.75, 19.955], [-2.166, 9.38, 19.91], [-1.059, 8.833, 17.89], [2.213, 11.549, 18.747], [0.152, 12.23, 17.841], [1.29, 9.448, 17.992], [-2.761, 13.209, 18.626], [-1.484, 16.101, 19.717], [-0.814, 14.362, 18.363], [2.542, 17.636, 17.951], [-0.851, 18.187, 17.517], [0.899, 15.673, 17.483], [-3.015, 19.116, 19.59], [-1.764, 21.899, 20.421], [-1.05, 20.119, 18.806], [2.706, 22.037, 18.038], [-0.643, 23.013, 17.523], [0.912, 20.578, 17.569], [-0.038, -0.088, 15.745], [3.69, 8.834, 15.767], [1.921, 6.667, 15.78], [0.194, 4.423, 15.882], [-1.518, 2.174, 15.76], [2.18, 11.036, 15.83], [0.514, 8.875, 15.763], [-1.3, 6.705, 15.765], [-2.867, 4.43, 15.827], [0.675, 13.292, 15.8], [-1.024, 11.053, 15.867], [-2.903, 8.813, 15.894], [-4.58, 6.551, 15.836], [-0.904, 15.435, 15.73], [-2.604, 13.22, 15.96], [-4.386, 11.132, 15.813], [-6.083, 8.842, 15.781], [-2.383, 17.653, 15.802], [-4.09, 15.487, 15.784], [-5.876, 13.392, 15.692], [-7.573, 11.038, 15.835], [-3.885, 19.868, 15.8], [-5.65, 17.668, 15.832], [-7.4, 15.515, 15.784], [-9.14, 13.191, 15.799], [-9.192, 11.052, 13.605], [-5.515, 19.894, 13.605], [-7.245, 17.684, 13.605], [1.838, 4.421, 13.605], [0.108, 2.21, 13.605], [3.785, 11.052, 13.605], [2.055, 8.842, 13.605], [0.324, 6.631, 13.605], [-1.406, 4.421, 13.605], [2.271, 13.263, 13.605], [0.541, 11.052, 13.605], [-1.19, 8.842, 13.605], [-2.92, 6.631, 13.605], [0.757, 15.473, 13.605], [-0.973, 13.263, 13.605], [-2.704, 11.052, 13.605], [-4.434, 8.842, 13.605], [-6.164, 6.631, 13.605], [-2.487, 15.473, 13.605], [-4.218, 13.263, 13.605], [-5.948, 11.052, 13.605], [-7.678, 8.842, 13.605], [-4.001, 17.684, 13.605], [-5.731, 15.473, 13.605], [-7.462, 13.263, 13.605], [-7.57, 11.052, 11.372], [-3.893, 19.894, 11.372], [-5.623, 17.684, 11.372], [-7.354, 15.473, 11.372], [-9.084, 13.263, 11.372], [0.0, 0.0, 11.372], [3.677, 8.842, 11.372], [1.946, 6.631, 11.372], [0.216, 4.421, 11.372], [-1.514, 2.21, 11.372], [2.163, 11.052, 11.372], [0.433, 8.842, 11.372], [-1.298, 6.631, 11.372], [-3.028, 4.421, 11.372], [0.649, 13.263, 11.372], [-1.081, 11.052, 11.372], [-2.812, 8.842, 11.372], [-4.542, 6.631, 11.372], [-0.865, 15.473, 11.372], [-2.595, 13.263, 11.372], [-4.326, 11.052, 11.372], [-6.056, 8.842, 11.372], [-2.379, 17.684, 11.372], [-4.109, 15.473, 11.372], [-5.84, 13.263, 11.372], [-5.948, 11.052, 9.141], [-7.678, 8.842, 9.141], [-4.001, 17.684, 9.141], [-5.731, 15.473, 9.141], [-7.462, 13.263, 9.141], [-9.192, 11.052, 9.141], [-5.515, 19.894, 9.141], [-7.245, 17.684, 9.141], [1.838, 4.421, 9.141], [0.108, 2.21, 9.141], [3.785, 11.052, 9.141], [2.055, 8.842, 9.141], [0.324, 6.631, 9.141], [-1.406, 4.421, 9.141], [2.271, 13.263, 9.141], [0.541, 11.052, 9.141], [-1.19, 8.842, 9.141], [-2.92, 6.631, 9.141], [0.757, 15.473, 9.141], [-0.973, 13.263, 9.141], [-2.704, 11.052, 9.141], [-4.434, 8.842, 9.141], [-6.164, 6.631, 9.141], [-2.487, 15.473, 9.141], [-4.218, 13.263, 9.141], [-4.326, 11.052, 7.0], [-6.056, 8.842, 7.0], [-2.379, 17.684, 7.0], [-4.109, 15.473, 7.0], [-5.84, 13.263, 7.0], [-7.57, 11.052, 7.0], [-3.893, 19.894, 7.0], [-5.623, 17.684, 7.0], [-7.354, 15.473, 7.0], [-9.084, 13.263, 7.0], [0.0, 0.0, 7.0], [3.677, 8.842, 7.0], [1.946, 6.631, 7.0], [0.216, 4.421, 7.0], [-1.514, 2.21, 7.0], [2.163, 11.052, 7.0], [0.433, 8.842, 7.0], [-1.298, 6.631, 7.0], [-3.028, 4.421, 7.0], [0.649, 13.263, 7.0], [-1.081, 11.052, 7.0], [-2.812, 8.842, 7.0], [-4.542, 6.631, 7.0], [-0.865, 15.473, 7.0], [-2.595, 13.263, 7.0]]}, "structure_after_dft": {"cell_A": [[5.407, 11.052, 0.0], [-10.814, 11.052, 0.0], [0.0, 0.0, 27.421]], "symbols": ["S", "S", "Pd", "Pd", "S", "S", "S", "S", "Pd", "Pd", "S", "S", "S", "S", "Pd", "Pd", "S", "S", "S", "S", "Pd", "Pd", "S", "S", "S", "S", "Pd", "Pd", "S", "S", "S", "S", "Pd", "Pd", "S", "S", "W", "W", "W", "W", "W", "W", "W", "W", "W", "W", "W", "W", "W", "W", "W", "W", "W", "W", "W", "W", "W", "W", "W", "W", "W", "W", "W", "W", "W", "W", "W", "W", "W", "W", "W", "W", "W", "W", "W", "W", "W", "W", "W", "W", "W", "W", "W", "W", "W", "W", "W", "W", "W", "W", "W", "W", "W", "W", "W", "W", "W", "W", "W", "W", "W", "W", "W", "W", "W", "W", "W", "W", "W", "W", "W", "W", "W", "W", "W", "W", "W", "W", "W", "W", "W", "W", "W", "W", "W", "W", "W", "W", "W", "W", "W", "W", "W", "W", "W", "W", "W", "W", "W", "W", "W", "W", "W", "W", "W", "W", "W", "W", "W", "W", "W", "W", "W", "W", "W", "W", "W", "W", "W", "W", "W"], "positions_A": [[-7.51, 12.707, 20.305], [-6.658, 16.255, 19.546], [-6.311, 14.055, 18.515], [-3.37, 16.808, 18.828], [-5.515, 17.36, 18.219], [-4.09, 14.687, 18.074], [-8.438, 18.914, 19.062], [-6.678, 21.424, 19.744], [-6.273, 19.548, 18.492], [-3.614, 22.342, 19.099], [-5.183, 23.484, 17.611], [-4.108, 20.258, 18.173], [-7.552, 24.061, 20.031], [-8.225, 25.949, 19.941], [-6.661, 25.305, 18.24], [-3.42, 27.879, 18.315], [-5.745, 27.698, 17.864], [-3.085, 25.645, 17.665], [-3.323, 7.806, 19.998], [-2.046, 9.385, 19.911], [-1.05, 8.701, 17.928], [2.242, 11.289, 18.771], [0.34, 12.127, 17.716], [1.242, 9.329, 17.962], [-2.526, 13.181, 18.412], [-1.378, 16.062, 19.72], [-0.614, 14.432, 18.265], [2.532, 17.756, 17.965], [-0.919, 18.202, 17.507], [1.062, 15.887, 17.587], [-2.998, 18.986, 19.638], [-1.868, 21.744, 20.482], [-1.03, 20.052, 18.902], [2.748, 21.998, 18.003], [-0.717, 22.934, 17.486], [0.935, 20.534, 17.517], [-0.042, -0.064, 15.751], [3.68, 8.842, 15.736], [1.957, 6.631, 15.735], [0.143, 4.413, 15.83], [-1.515, 2.184, 15.742], [2.185, 11.044, 15.849], [0.512, 8.798, 15.772], [-1.216, 6.692, 15.809], [-2.938, 4.401, 15.793], [0.657, 13.301, 15.737], [-1.032, 11.019, 15.85], [-2.82, 8.825, 15.863], [-4.574, 6.562, 15.816], [-0.887, 15.444, 15.75], [-2.567, 13.203, 15.906], [-4.394, 11.122, 15.792], [-6.097, 8.828, 15.784], [-2.406, 17.65, 15.767], [-4.038, 15.483, 15.807], [-5.873, 13.355, 15.677], [-7.607, 11.028, 15.789], [-3.888, 19.916, 15.796], [-5.667, 17.654, 15.842], [-7.367, 15.491, 15.804], [-9.151, 13.228, 15.809], [-9.192, 11.052, 13.6], [-5.515, 19.894, 13.6], [-7.245, 17.684, 13.6], [1.838, 4.421, 13.6], [0.108, 2.21, 13.6], [3.785, 11.052, 13.6], [2.055, 8.842, 13.6], [0.324, 6.631, 13.6], [-1.406, 4.421, 13.6], [2.271, 13.263, 13.6], [0.541, 11.052, 13.6], [-1.19, 8.842, 13.6], [-2.92, 6.631, 13.6], [0.757, 15.473, 13.6], [-0.973, 13.263, 13.6], [-2.704, 11.052, 13.6], [-4.434, 8.842, 13.6], [-6.164, 6.631, 13.6], [-2.487, 15.473, 13.6], [-4.218, 13.263, 13.6], [-5.948, 11.052, 13.6], [-7.678, 8.842, 13.6], [-4.001, 17.684, 13.6], [-5.731, 15.473, 13.6], [-7.462, 13.263, 13.6], [-7.57, 11.052, 11.379], [-3.893, 19.894, 11.379], [-5.623, 17.684, 11.379], [-7.354, 15.473, 11.379], [-9.084, 13.263, 11.379], [0.0, 0.0, 11.379], [3.677, 8.842, 11.379], [1.946, 6.631, 11.379], [0.216, 4.421, 11.379], [-1.514, 2.21, 11.379], [2.163, 11.052, 11.379], [0.433, 8.842, 11.379], [-1.298, 6.631, 11.379], [-3.028, 4.421, 11.379], [0.649, 13.263, 11.379], [-1.081, 11.052, 11.379], [-2.812, 8.842, 11.379], [-4.542, 6.631, 11.379], [-0.865, 15.473, 11.379], [-2.595, 13.263, 11.379], [-4.326, 11.052, 11.379], [-6.056, 8.842, 11.379], [-2.379, 17.684, 11.379], [-4.109, 15.473, 11.379], [-5.84, 13.263, 11.379], [-5.948, 11.052, 9.147], [-7.678, 8.842, 9.147], [-4.001, 17.684, 9.147], [-5.731, 15.473, 9.147], [-7.462, 13.263, 9.147], [-9.192, 11.052, 9.147], [-5.515, 19.894, 9.147], [-7.245, 17.684, 9.147], [1.838, 4.421, 9.147], [0.108, 2.21, 9.147], [3.785, 11.052, 9.147], [2.055, 8.842, 9.147], [0.324, 6.631, 9.147], [-1.406, 4.421, 9.147], [2.271, 13.263, 9.147], [0.541, 11.052, 9.147], [-1.19, 8.842, 9.147], [-2.92, 6.631, 9.147], [0.757, 15.473, 9.147], [-0.973, 13.263, 9.147], [-2.704, 11.052, 9.147], [-4.434, 8.842, 9.147], [-6.164, 6.631, 9.147], [-2.487, 15.473, 9.147], [-4.218, 13.263, 9.147], [-4.326, 11.052, 7.003], [-6.056, 8.842, 7.003], [-2.379, 17.684, 7.003], [-4.109, 15.473, 7.003], [-5.84, 13.263, 7.003], [-7.57, 11.052, 7.003], [-3.893, 19.894, 7.003], [-5.623, 17.684, 7.003], [-7.354, 15.473, 7.003], [-9.084, 13.263, 7.003], [0.0, 0.0, 7.003], [3.677, 8.842, 7.003], [1.946, 6.631, 7.003], [0.216, 4.421, 7.003], [-1.514, 2.21, 7.003], [2.163, 11.052, 7.003], [0.433, 8.842, 7.003], [-1.298, 6.631, 7.003], [-3.028, 4.421, 7.003], [0.649, 13.263, 7.003], [-1.081, 11.052, 7.003], [-2.812, 8.842, 7.003], [-4.542, 6.631, 7.003], [-0.865, 15.473, 7.003], [-2.595, 13.263, 7.003]]}}], "notes_on_the_results": {"notes": ["in the first cell, the atoms of the sheet's lowest plane lie from 1.69 to 2.42 Å over the contact's top plane, and the barriers are means over places that differ by up to 0.42 eV", "in the second cell, the atoms of the sheet's lowest plane lie from 1.69 to 2.43 Å over the contact's top plane, and the barriers are means over places that differ by up to 0.41 eV", "a bond in the sheet has changed by over 10%, so the barriers only say where the free sheet's edges would lie"]}, "run_times": ["starting structure from the learned potential PET-MAD, 2 runs (136 to 161 atoms): 161 to 181 s each on 16 vCPUs (AMD EPYC, Intel Xeon).", "r²SCAN+rVV10 relaxation in our DFT code, 2 runs (136 to 161 atoms): 4,422 to 5,542 s each on 60 vCPUs (Intel Xeon).", "r²SCAN+rVV10 single point in our DFT code, 2 runs (136 to 161 atoms): 306 to 412 s each on 60 vCPUs (Intel Xeon).", "r²SCAN+rVV10 single points on the whole and its two parts in our DFT code, 2 runs (136 to 161 atoms): 288 to 698 s each on 60 vCPUs (AMD EPYC, Intel Xeon)."]}